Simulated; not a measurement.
{"material": "amorphous SiO₂/largely crystalline HfO₂ with an oxide layer of 75% Yb and 25% In", "family": "dipole layers between amorphous silica and largely crystalline hafnia", "design": {"dopant": "Yb", "codopant": "In", "share": 25}, "added_cations_1e14_per_cm2": {"In": 1.81, "Yb": 5.44}, "method": "Learned potentials made this structure. NEP89 quenched the two films, and PET-MAD relaxed them, and then, with every mass set to 25 u, melted the middle of the stack at 5000 K, held it at 3200 K for 4.5 ps, cooled it to 1400 K in 9 ps and then to 100 K, and relaxed it. r²SCAN in VASP at 420 eV (PAW, Γ point, dipole correction) then relaxed it for up to 12 steps, towards 0.12 eV/Å. Atoms tagged 0 stayed where the potentials put them, and those tagged 2 moved as one body. A threshold shift is the vacuum step of a blank, which is the same stack with a layer of HfO₂, less this stack's. The learned potential is poor for open 4f shells, so it melted Lu in place of Yb, and only the DFT relaxation tells the two apart. There Yb is trivalent, with its 4f electrons held in the core, so their levels are left out of the gap. Our DFT code has no PAW file of Eu, Gd or Yb with 4f in the core, so VASP calculated these cells. The undoped ones are our DFT code's.", "check_against_measurements": "This method missed its check: for six elements, differences between mean shifts were 0.32 V off, where 0.25 was allowed and predicting no change gives 0.44. That supports a large change's direction, and not its size. The other quantities are unchecked. No measured shift was compared for In. No measured shift was compared for Yb.", "limits": "There is no silicon channel, gate metal or fixed charge, and the layer was put at the interface by hand. The potentials have no explicit long-range electrostatics. PET-MAD's energies favour large dipoles more than r²SCAN's do, so it probably exaggerates differences between layers. The slab's free faces can set its gap. The melt's height is fixed by an assumed volume for each oxide, which the added thickness mostly repeats.", "note": "This is one small glass. Its step scatters from glass to glass by 0.6 to 1.2 V, depending on the layer, so only the mean of many is a prediction. A state's shares are of its weight inside VASP's PAW spheres, and another division would give other shares.", "zero_of_the_shifts": "The blank only adds HfO₂ to HfO₂, which should shift nothing, yet its vacuum step lies 0.26 ± 0.05 V from that of the stack with no layer, for an unknown cause. So the zero of these shifts is unsure by about that much, and those from the blank were mostly more negative than the measured ones. This layer's mean shift is negative from the blank and positive from the stack with no layer, so the calculation doesn't show which way it moves a threshold.", "threshold_shift_of_all_cells_V": {"mean": -0.165, "standard_error": 0.072, "cells": 125, "mean_from_the_stack_with_no_layer": 0.103}, "r2SCAN": {"vacuum_step_hafnia_less_silica_eV": -0.831, "slab_gap_eV": 4.065, "highest_filled_state_shares": {"O": 0.92, "Si": 0.0, "Hf": 0.04, "In": 0.01, "Yb": 0.03}, "lowest_empty_state_shares": {"O": 0.35, "Si": 0.03, "Hf": 0.18, "In": 0.26, "Yb": 0.18}, "threshold_shift_V": -0.713, "largest_force_left_eV_per_angstrom": 0.39, "dopants": {"In": {"effective_coordination_number": 5.92, "oxygen_bond_angstrom": 2.199, "share_of_its_oxygens_on_Si": 0.18, "share_of_its_oxygens_on_Hf": 0.82}, "Yb": {"effective_coordination_number": 4.85, "oxygen_bond_angstrom": 2.168, "share_of_its_oxygens_on_Si": 0.6, "share_of_its_oxygens_on_Hf": 0.48}}, "Si_O_Si_bridges": 39, "oxygens_on_one_Si": 18, "O_O_bonds": 0}, "structure_from_the_learned_potentials": {"cell_angstrom": [10.5, 10.5, 29.0], "elements": "O Si Si Si O O O Si O O O O O O O Si O O Si Si O O Si O O Si O O Si O Si O Si O Si O O O Si O O O O O Si Si O O O Si O O O O Si O O Si O O O O O Si O Si O Si Si Si O O O O O Hf O Hf O O Hf Hf Hf Hf Hf O O O Hf O O O O Hf O Hf O O O O O O O O O O O O O Hf O Hf Hf O Hf Hf O O O O Hf Hf O O O Hf O O Hf O Hf Hf Hf O O O Hf O O O O Hf O O In Yb Yb O O Yb O O O Yb O O Yb Yb In O O O O O", "tags": "11101010011010101100010010001110100001111110111101101010100001010011101011112111111121212122222122121222122212212221111121112221112222112212212111111111111111111111", "positions_angstrom": [[1.787, 8.322, 12.895], [6.724, 10.174, 10.178], [2.088, 8.147, 11.296], [6.634, 8.382, 7.478], [4.857, 1.183, 12.758], [3.826, 2.789, 8.793], [8.136, 0.258, 10.672], [9.465, 2.589, 8.245], [0.504, 2.255, 7.782], [9.584, 3.466, 12.394], [0.704, 8.049, 10.513], [0.215, 10.23, 7.739], [4.288, 6.882, 13.275], [9.564, 5.928, 6.058], [5.526, 0.785, 9.855], [0.152, 10.073, 6.104], [7.098, 0.487, 13.919], [7.658, 4.71, 11.214], [8.408, 1.641, 5.809], [4.251, 2.934, 7.253], [5.741, 6.997, 7.48], [2.826, 9.566, 10.9], [5.97, 5.375, 7.4], [7.142, 5.053, 6.337], [5.43, 5.931, 11.033], [5.689, 0.572, 6.071], [8.088, 7.968, 6.934], [10.138, 7.206, 8.369], [2.156, 0.501, 11.128], [0.807, 5.246, 14.464], [6.267, 4.676, 10.442], [8.391, 1.663, 7.444], [4.565, 2.082, 10.086], [6.766, 9.087, 8.92], [2.854, 0.858, 6.116], [1.548, 0.157, 5.444], [4.211, 0.313, 5.401], [1.048, 0.854, 9.979], [9.961, 7.109, 9.992], [10.143, 5.322, 18.029], [5.468, 3.254, 10.809], [8.945, 6.076, 13.091], [2.973, 3.5, 14.849], [4.683, 4.481, 6.954], [9.155, 4.916, 11.853], [4.049, 6.048, 11.902], [1.183, 7.44, 16.12], [9.341, 2.553, 9.801], [3.076, 2.492, 6.191], [9.63, 2.78, 16.35], [10.102, 5.62, 10.696], [6.43, 4.784, 8.836], [8.606, 7.713, 10.609], [9.149, 4.119, 7.849], [5.161, 7.808, 14.274], [2.651, 0.53, 7.727], [3.049, 6.93, 10.976], [9.586, 7.378, 6.835], [9.504, 0.503, 5.41], [8.792, 3.213, 5.41], [6.974, 1.133, 5.22], [3.22, 1.708, 11.006], [6.045, 9.573, 6.565], [5.794, 10.462, 13.061], [5.433, 1.809, 7.107], [8.686, 4.574, 6.355], [1.027, 0.365, 12.383], [0.929, 9.576, 13.534], [1.594, 4.206, 15.4], [1.196, 0.878, 8.36], [8.433, 3.68, 15.72], [10.424, 8.464, 5.938], [8.549, 2.522, 20.089], [4.582, 7.815, 15.778], [1.56, 10.064, 14.88], [8.501, 6.557, 18.426], [10.247, 1.165, 21.965], [1.55, 1.071, 18.521], [5.0, 7.764, 20.051], [4.3, 4.904, 18.564], [7.006, 2.025, 15.295], [10.251, 4.008, 19.619], [10.251, 9.157, 19.698], [6.692, 9.134, 19.587], [6.747, 4.944, 23.353], [1.412, 2.497, 20.044], [4.998, 8.896, 23.718], [5.054, 2.748, 20.094], [4.999, 7.528, 22.247], [10.046, 2.716, 17.961], [3.243, 3.694, 21.767], [6.747, 6.412, 21.959], [10.25, 3.694, 21.77], [10.247, 4.943, 23.356], [3.245, 1.165, 21.962], [8.458, 1.144, 18.473], [4.994, 3.647, 23.718], [1.5, 8.893, 23.719], [8.797, 6.547, 15.971], [10.246, 6.413, 21.963], [4.873, 10.27, 19.668], [1.499, 3.646, 23.73], [1.496, 0.836, 23.78], [8.497, 0.839, 23.779], [2.915, 10.255, 17.787], [8.493, 6.091, 23.777], [6.754, 3.692, 21.77], [4.998, 0.837, 23.772], [3.188, 2.424, 18.091], [4.998, 2.278, 22.246], [6.754, 8.941, 21.764], [10.3, 6.896, 14.822], [1.496, 7.528, 22.245], [1.496, 6.09, 23.777], [8.498, 7.53, 22.245], [1.322, 6.532, 18.156], [6.827, 0.052, 18.02], [6.938, 7.905, 18.022], [1.598, 10.274, 19.992], [1.484, 7.728, 20.056], [10.247, 10.19, 23.35], [3.277, 8.969, 19.618], [10.31, 0.146, 18.2], [6.707, 7.381, 14.002], [3.249, 6.414, 21.963], [6.749, 10.193, 23.349], [10.249, 8.942, 21.763], [6.862, 5.359, 18.267], [6.892, 3.883, 19.605], [8.486, 7.758, 20.12], [1.496, 2.281, 22.254], [8.499, 2.282, 22.252], [3.246, 10.189, 23.349], [8.502, 3.648, 23.729], [8.474, 10.248, 19.932], [8.589, 5.076, 19.99], [3.246, 4.942, 23.354], [6.751, 1.164, 21.96], [2.127, 4.907, 16.785], [4.999, 6.09, 23.78], [8.5, 8.896, 23.72], [3.188, 3.761, 19.686], [3.246, 8.941, 21.762], [3.134, 7.625, 18.024], [5.116, 1.294, 18.26], [5.199, 6.682, 17.661], [4.406, 3.128, 13.295], [4.94, 9.38, 13.906], [6.385, 3.457, 14.053], [2.758, 8.874, 16.169], [1.587, 5.04, 19.632], [5.475, 5.308, 15.943], [0.563, 2.941, 15.645], [9.568, 1.579, 11.466], [6.29, 9.522, 11.721], [3.499, 4.61, 12.212], [8.111, 8.179, 12.525], [7.287, 5.359, 14.882], [4.155, 3.864, 16.622], [10.214, 7.841, 18.21], [5.217, 1.977, 16.168], [9.933, 8.832, 13.646], [8.793, 1.358, 16.259], [6.962, 2.61, 18.08]]}, "structure_after_r2SCAN": {"cell_angstrom": [10.5, 10.5, 29.0], "elements": "O Si Si Si O O O Si O O O O O O O Si O O Si Si O O Si O O Si O O Si O Si O Si O Si O O O Si O O O O O Si Si O O O Si O O O O Si O O Si O O O O O Si O Si O Si Si Si O O O O O Hf O Hf O O Hf Hf Hf Hf Hf O O O Hf O O O O Hf O Hf O O O O O O O O O O O O O Hf O Hf Hf O Hf Hf O O O O Hf Hf O O O Hf O O Hf O Hf Hf Hf O O O Hf O O O O Hf O O In Yb Yb O O Yb O O O Yb O O Yb Yb In O O O O O", "tags": "11101010011010101100010010001110100001111110111101101010100001010011101011112111111121212122222122121222122212212221111121112221112222112212212111111111111111111111", "positions_angstrom": [[1.969, 8.214, 12.863], [6.712, 10.094, 10.206], [2.218, 8.042, 11.253], [6.634, 8.382, 7.478], [4.794, 0.809, 12.776], [3.826, 2.789, 8.793], [8.103, 0.179, 10.776], [9.465, 2.589, 8.245], [0.504, 2.255, 7.782], [9.725, 3.377, 12.311], [0.815, 7.926, 10.506], [0.215, 10.23, 7.739], [4.27, 6.41, 13.318], [9.564, 5.928, 6.058], [5.525, 0.69, 9.816], [0.152, 10.073, 6.104], [7.078, -0.031, 13.889], [7.762, 4.58, 11.154], [8.408, 1.641, 5.809], [4.251, 2.934, 7.253], [5.741, 6.997, 7.48], [2.906, 9.469, 10.802], [5.97, 5.375, 7.4], [7.142, 5.053, 6.337], [5.494, 5.746, 11.089], [5.689, 0.572, 6.071], [8.088, 7.968, 6.934], [10.138, 7.206, 8.369], [2.242, 0.395, 11.114], [0.986, 4.973, 14.118], [6.352, 4.561, 10.427], [8.391, 1.663, 7.444], [4.596, 2.004, 10.015], [6.766, 9.087, 8.92], [2.854, 0.858, 6.116], [1.548, 0.157, 5.444], [4.211, 0.313, 5.401], [1.107, 0.808, 9.989], [10.038, 7.05, 9.979], [10.379, 4.724, 17.656], [5.591, 3.1, 10.752], [9.117, 5.949, 12.946], [3.132, 3.149, 14.477], [4.683, 4.481, 6.954], [9.286, 4.803, 11.724], [4.04, 5.766, 11.84], [1.398, 7.056, 15.813], [9.316, 2.44, 9.787], [3.076, 2.492, 6.191], [9.871, 2.313, 15.976], [10.185, 5.51, 10.545], [6.43, 4.784, 8.836], [8.716, 7.67, 10.638], [9.149, 4.119, 7.849], [5.288, 7.358, 14.14], [2.651, 0.53, 7.727], [3.161, 6.806, 10.957], [9.586, 7.378, 6.835], [9.504, 0.503, 5.41], [8.792, 3.213, 5.41], [6.974, 1.133, 5.22], [3.304, 1.617, 10.989], [6.045, 9.573, 6.565], [5.73, 10.084, 13.039], [5.433, 1.809, 7.107], [8.686, 4.574, 6.355], [1.149, 0.21, 12.385], [1.056, 9.418, 13.539], [1.751, 3.864, 14.993], [1.196, 0.878, 8.36], [8.636, 3.256, 15.493], [10.424, 8.464, 5.938], [8.781, 1.854, 19.649], [4.904, 7.407, 15.688], [1.707, 9.848, 14.902], [8.719, 5.936, 18.05], [10.491, 0.505, 21.543], [1.742, 0.499, 18.106], [5.235, 7.134, 19.638], [4.428, 4.374, 18.216], [7.162, 1.632, 15.207], [10.498, 3.395, 19.22], [10.481, 8.55, 19.303], [6.946, 8.549, 19.208], [6.991, 4.284, 22.932], [1.632, 1.858, 19.664], [5.242, 8.236, 23.296], [5.3, 2.118, 19.616], [5.242, 6.868, 21.826], [10.378, 2.098, 17.555], [3.486, 3.033, 21.346], [6.99, 5.751, 21.537], [10.494, 3.033, 21.349], [10.49, 4.282, 22.935], [3.488, 0.504, 21.541], [8.716, 0.517, 18.027], [5.238, 2.986, 23.297], [1.743, 8.232, 23.298], [8.98, 6.081, 15.746], [10.49, 5.752, 21.542], [5.138, 9.642, 19.355], [1.742, 2.986, 23.309], [1.74, 0.175, 23.358], [8.74, 0.179, 23.357], [3.275, 9.777, 17.471], [8.737, 5.43, 23.356], [6.998, 3.031, 21.349], [5.242, 0.177, 23.35], [3.273, 1.918, 17.683], [5.241, 1.618, 21.825], [6.998, 8.281, 21.343], [10.447, 6.57, 14.592], [1.74, 6.867, 21.823], [1.739, 5.429, 23.356], [8.741, 6.869, 21.824], [1.541, 5.978, 17.8], [7.02, -0.483, 17.645], [7.199, 7.328, 17.674], [1.818, 9.657, 19.552], [1.715, 7.11, 19.681], [10.49, 9.529, 22.929], [3.508, 8.396, 19.257], [10.535, -0.479, 17.785], [6.813, 7.007, 13.751], [3.492, 5.753, 21.541], [6.993, 9.532, 22.928], [10.493, 8.282, 21.342], [7.029, 4.771, 17.973], [7.164, 3.209, 19.171], [8.73, 7.128, 19.742], [1.74, 1.62, 21.832], [8.742, 1.622, 21.83], [3.49, 9.529, 22.928], [8.746, 2.987, 23.307], [8.714, 9.626, 19.496], [8.826, 4.407, 19.58], [3.489, 4.281, 22.933], [6.994, 0.503, 21.538], [2.296, 4.499, 16.406], [5.242, 5.429, 23.359], [8.744, 8.236, 23.299], [3.375, 3.169, 19.299], [3.49, 8.281, 21.341], [3.311, 7.116, 17.671], [5.2, 0.638, 17.875], [5.407, 6.153, 17.433], [4.615, 2.857, 13.001], [4.861, 8.906, 13.753], [6.61, 2.977, 13.848], [3.015, 8.418, 15.844], [1.796, 4.426, 19.246], [5.667, 4.832, 15.613], [0.725, 2.591, 15.171], [9.66, 1.466, 11.441], [6.25, 9.291, 11.63], [3.488, 4.305, 11.957], [8.202, 8.168, 12.541], [7.503, 4.921, 14.601], [4.29, 3.404, 16.284], [10.421, 7.227, 17.857], [5.309, 1.521, 15.922], [10.087, 8.641, 13.599], [9.069, 0.874, 15.806], [7.325, 2.053, 17.528]]}, "run_times": ["melt and quench of 2 cells with the learned potential PET-MAD, 64 runs (164 atoms): 4,088 to 6,541 s each on 4 vCPUs (AMD EPYC).", "r²SCAN relaxation in VASP, 127 runs (164 atoms): 902 to 9,894 s each on 16 vCPUs (AMD EPYC, Intel Xeon).", "HSE06 single point in VASP, 4 runs (164 atoms): 1,234 to 2,274 s each on 16 vCPUs (AMD EPYC).", "r²SCAN relaxation in VASP, with no result as it passed its time limit: 24,004 s on 16 vCPUs (AMD EPYC)."]}